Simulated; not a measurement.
{"formula": "Fe4OF6", "space_group": "P-1", "property": "Bader charges", "method": {"name": "r²SCAN+U (U = 2.5 eV on Fe), with Bader's analysis of the density", "program": "our DFT code", "known_error": "In our tests on over 100 crystals, our DFT code's and VASP's mean charges of an element differed by 0.01 e in the median, and by about 0.3 e at most, in perchlorates, where our DFT code's match a calculation with all the electrons."}, "notes": ["A Bader charge is not an oxidation state: in a salt it's usually smaller, and in an alloy it also counts how the atoms share the space.", "Our own script averages the atoms' charges, and gives any maximum of the density on a bond between two like atoms of a non-metal or metalloid to those atoms.", "The remaining notes are on the crystal's structure and ground state.", "In our tests on five chlorides and bromides, the gap in r²SCAN with a U was up to 1.5 eV too narrow. We have tested no fluoride, whose gap may be several eV too narrow.", "r²SCAN+U can choose the wrong magnetic order, or give one to a crystal that really has none."], "caution": "The crystal's structure or ground state is in some doubt; see the notes after the results.", "structure": {"cell": {"a": 5.096, "b": 7.056, "c": 7.065, "alpha": 91.41, "beta": 90.26, "gamma": 90.51}, "sites": [["Fe", "2i", 0.0309, 0.2468, 0.0285], ["Fe", "2i", 0.0576, 0.2464, 0.5099], ["Fe", "2i", 0.4414, 0.9888, 0.2551], ["Fe", "2i", 0.4683, 0.4755, 0.2567], ["O", "2i", 0.2543, 0.2462, 0.2526], ["F", "2i", 0.1262, 0.7838, 0.2272], ["F", "2i", 0.2443, 0.5589, 0.5224], ["F", "2i", 0.2482, 0.5289, 0.9599], ["F", "2i", 0.2499, 0.9523, 0.536], ["F", "2i", 0.2553, 0.9796, 0.9396], ["F", "2i", 0.3788, 0.2658, 0.6959]], "relaxed_in": "r²SCAN+U (U = 2.5 eV on Fe)", "starting_structure": "a calculated one from the Materials Project"}, "values": {"mean_charges_e": {"Fe": 1.56, "O": -1.36, "F": -0.82}, "mean_basin_volumes_Å3": {"Fe": 10.1, "O": 14.0, "F": 12.1}}, "ground_state": {"method": "r²SCAN+U", "program": "our DFT code", "energy_above_hull_meV_per_atom": 37, "magnetic_order": "antiferromagnetic"}, "notes_on_the_results": {"notes": ["The remaining notes are on the crystal's structure and ground state.", "The crystal's relaxation began in space group P1 with 22 atoms in the primitive cell, and ended within 0.03 Å of the higher symmetry of space group P-1.", "The lowest calculated mixture of competing phases rests on the fitted energy of Fe, with which that metal's compounds are usually off by 0.1 eV for each of its atoms, and seldom by over 0.3. Alloys and other metal-rich compounds of Fe are left out in r²SCAN+U, and one of them might lower the mixture."]}, "run_times": {"this_property": ["Our DFT code, r²SCAN+U single point with Bader charges (22 atoms, 160 k-points, spin-polarised): 1.8 min on 16 vCPUs (AMD EPYC)."]}}